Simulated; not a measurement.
{"formula": "CsPaH2Cl8", "space_group": "P-1", "property": "orbital make-up of the electronic states", "method": {"name": "r²SCAN+rVV10, with Löwdin's projections of the states", "program": "our DFT code", "known_error": "In our tests on 61 crystals, our DFT code and VASP agreed within 0.05 eV on a centre and 1 point on a share nine times in ten, but another choice of orbitals often changes a share by 10 to 60% of itself, and typically moves a centre by 0.1 eV, or by 0.3 for an early metal's d and 0.7 for a metal's p."}, "notes": ["Our DFT code projects the states on free atoms' orbitals, made orthogonal by Löwdin's method, and our own script averages over energy, so counts and shares are approximate.", "A shell's centre is the mean energy of the middle 80% of its filled states, over all its element's atoms, and its marks are the means around their 10% and 90% points. Its count includes its share of the bonds, so a formally empty shell has one too.", "Energies are from the valence-band top, and states are counted down to −12 eV, or −17 for Cs 5p, Pa 6d and Cl 3p. A shell may have gaps between its marks, so its centre is a mean and needn't be a level. Weight in a distant band can pull a mark far out, and the centre too.", "In reality the 5f states of Pa are much changed by spin–orbit coupling and by correlation, which are left out, so their figures are only a rough guide.", "The shares of the highest filled and the lowest empty state are means over any states that are degenerate with them. Those within 0.3 eV can differ, since a flatter band nearby can outweigh that state.", "The rest of the states lies in shells that aren't named, such as most elements' outer s, or in no orbital, as between the atoms. Most metals' empty p shells aren't projected on, so their neighbours' counts and shares take in part of that weight.", "The empty d shell of Cs isn't projected on, so the other atoms' shares take in part of that weight.", "The d shell of Pa is wide enough to take in part of the neighbours' states, so its weight in the filled states can be too high.", "These states are calculated without spin–orbit coupling, which would split Cs 5p.", "The remaining notes are on the crystal's structure and ground state.", "Few compounds of Pa have been made, so a missing competing phase is likelier than usual.", "Where empty 5f levels set the gap, that in r²SCAN+rVV10 can be far narrower than a hybrid functional's, and we haven't tested it against measurement.", "With spin–orbit coupling a gap in r²SCAN+rVV10 is usually too narrow, so it needn't be nearer the real one than the gap without."], "caution": "The crystal's structure or ground state is in some doubt; see the notes after the results.", "structure": {"cell": {"a": 6.46, "b": 6.364, "c": 8.215, "alpha": 81.78, "beta": 104.48, "gamma": 98.45}, "sites": [["Cs", "1a", 0, 0, 0], ["Pa", "1f", 0.5, 0, 0.5], ["H", "2i", 0.1629, 0.589, 0.7302], ["Cl", "2i", 0.2207, 0.5487, 0.8931], ["Cl", "2i", 0.3239, 0.3175, 0.3268], ["Cl", "2i", 0.1293, 0.7758, 0.4516], ["Cl", "2i", 0.5509, 0.8893, 0.2273]], "relaxed_in": "r²SCAN+rVV10", "starting_structure": "a calculated one from the Alexandria database"}, "values": {"filled_shells": {"Cs 5p": {"electrons_per_atom": 6.0, "centre_eV": -5.66, "lower_mark_eV": -5.7, "upper_mark_eV": -5.3}, "Pa 6d": {"electrons_per_atom": 2.5, "centre_eV": null, "lower_mark_eV": null, "upper_mark_eV": -1.5}, "Pa 5f": {"electrons_per_atom": 1.6, "centre_eV": -0.93, "lower_mark_eV": -1.4, "upper_mark_eV": -0.5}, "H 1s": {"electrons_per_atom": 0.4, "centre_eV": -4.59, "lower_mark_eV": -4.7, "upper_mark_eV": -4.4}, "Cl 3p": {"electrons_per_atom": 5.3, "centre_eV": -1.17, "lower_mark_eV": -3.1, "upper_mark_eV": -0.3}}, "shares_within_0.3_eV_of_the_valence_band_top_percent": {"Cl 3p": 98, "Pa 5f": 1, "the rest": 1}, "shares_within_0.3_eV_of_the_conduction_band_bottom_percent": {"Pa 5f": 96, "Cl 3p": 3, "the rest": 1}, "shares_of_the_highest_filled_state_percent": {"Cl 3p": 99}, "shares_of_the_lowest_empty_state_percent": {"Pa 5f": 99}}, "ground_state": {"method": "r²SCAN+rVV10", "program": "our DFT code", "energy_above_hull_meV_per_atom": 8, "magnetic_order": "none"}, "notes_on_the_results": {"notes": ["Part of Pa 6d lies far down, among the s bands, which pull its lower mark down to −13.5 eV, and can pull its centre too, which comes out at −4.36 eV, so neither is given as a value.", "The highest energy at which Cs 5p holds most of the states is −5.57 eV, and the next band begins 0.85 eV above that.", "The remaining notes are on the crystal's structure and ground state.", "The crystal's relaxation moved far from the starting structure.", "The crystal's strongest bonds, judged by their lengths, formed chains before its relaxation, and now form a three-dimensional network."]}, "run_times": {"this_property": ["Our DFT code, r²SCAN+rVV10 single point with density of states (12 atoms, 4×4×4 k-mesh, 567-point k-mesh for the density of states): 41 s on 16 vCPUs (AMD EPYC)."]}}